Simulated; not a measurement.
{"what": "The least recoil energy that knocks TiO off a surface, as in sputtering and in the ion step of plasma atomic layer etching", "surface": "bare TiN(100), then modified (N replaced by 2 O: 6 in the cell, or 8.4 per nm²)", "kick": "It's given to the group TiO, led by its Ti, with ligands that it shared with its neighbours, along the outward normal. All its atoms get the same velocity, whereas a real collision usually hits one. Of a recoil of the Ti alone, only 75% would be the motion of the group as a whole, so its threshold could be quite different.", "series": "Other records change the material, its ending, the modifier, its coverage, the kicked atoms or the angle.", "method": "Born–Oppenheimer molecular dynamics in plane-wave PAW DFT, with r²SCAN in VASP, a cutoff of 400 eV and no dipole correction. It has a shifted 2×2 mesh, Gaussian smearing of 0.2 eV, whose free energy it follows, and the PAW files N, O and Ti_pv.", "search": "The kicked atoms are given one common velocity, and the rest start still, at 0 K. Velocity Verlet moves them on VASP's forces, with no thermostat and a time step that keeps each move under about 0.1 Å. As bonds stretch, the electrons are solved again from spin-polarised starts, and a lower state is taken. A trial near the threshold then goes back to about where that state became the lower. The energy that it still gains is added to the outward motion of the kicked atoms and their ligands. A trial ends once the leading atom has turned back, or has come clear, with whatever it carries, by 2.5 Å more than the covalent radii's sum and at least 4 Å, or by 0.8 Å less once it's over the whole slab and pulled by under 0.2 eV/Å. One that does neither in 1.6 ps or 700 steps, or that nears the slab's next image, counts as not leaving. One that is clear counts as leaving if it has energy to spare. That is its kinetic energy along the normal, less the binding that remains and the numerical drift of the total energy, of which a hot molecule, or one with atoms that weren't kicked, is charged only its rise's share. The binding comes from the slab and the fragment calculated apart, each neutral and as it stands. Kicks are tried until one that takes it off and one that doesn't lie within 6%. That assumes that a stronger kick never does less, which can fail where the atom runs into others or can take them with it. Where that seemed likely, a weaker kick was tried too.", "limits": "This is one site and one direction, and counts only the first flight. What leaves is taken to be neutral, and the electrons stay in their lowest state that was found. Their total spin is free to change, which a real flight may be too quick for, and would then cost more. There are no vibrations, which would spread the threshold, and no spin–orbit coupling, which would lower it for a heavy open-shell atom. It isn't the ion energy at which sputtering begins, since an ion passes on only part of its energy, and that has to be turned outwards.", "check_against_measurements": "Three thresholds in r²SCAN were checked against electron-beam damage. A threshold's largest part is the energy to free an atom, which was checked by 24 elements' cohesive energies, without zero-point or spin–orbit terms. In r²SCAN those are a mean of 0.36 eV (6%) off, and the differences between elements 0.51 eV (25%), of which 94% have the right sign. The three thresholds meet the marks that were set beforehand, and those differences miss theirs, of 20%. Neither check has a surface of this sort, so it's unchecked.", "slab": "Ti₃₂N₂₆O₁₂, over 71 Å². The slab was cut from the bulk crystal, with 4 atomic layers. The lowest 2 are held at the bulk's places. The modified layer is the lowest, in r²SCAN+rVV10 in our DFT code, of those that learned potentials proposed after 15,290 trial structures. A plasma leaves a layer that is less ordered, and often thicker. Its lattice is r²SCAN+rVV10's, from our DFT code. Its free atoms were relaxed in r²SCAN in VASP, to a largest force of 0.04 eV/Å.", "threshold_in_r²SCAN": {"eV": 13.5, "between_eV": [13.17, 13.89], "found": "as the middle of those two kicks, to within 2.7%", "the_Ti_leaves_just_above_it_as": "TiO", "ratio_to_the_frozen_removal_energy": 1.02}, "the_kicked_atoms": {"about": "In r²SCAN, before the kick. Bonds are judged by distance, up to 1.25 times the covalent radii's sum, but none is counted between a compound's cations, and only one for an H on a non-metal. Bader's charges scatter by about 0.1 e between like atoms.", "kicked_mass_Da": 63.9, "depth_of_the_Ti_under_the_highest_atom_Å": 0.61, "bonds_to_the_rest_Å": {"Ti–O": [1.83, 1.83, 1.88], "O–Ti": [1.83]}, "bonds_within_the_group_Å": {"Ti–O": [1.82]}, "Bader_charges_e": {"the_kicked_Ti": 2.14, "the_whole_group": 1.01, "mean_of_the_atoms_that_hold_it": {"O": -1.17, "Ti": 1.98}}}, "frozen_removal_energy": {"about": "The energy to take the kicked atoms far away with every atom frozen, theirs and the slab's, as single points on the r²SCAN structure. The slab and the free atoms are each neutral, and each the lowest that a few starting spins led to. The other methods start from r²SCAN's electronic states, and only rVV10 has long-range dispersion. Nothing relaxes, so it's more than a desorption energy.", "eV": {"r²SCAN": 13.28, "r²SCAN+rVV10": 13.6, "PBEsol": 13.45, "RPBE": 11.51}, "the_methods": "agree that it costs energy", "spread_eV": 2.08, "spread_%_of_r²SCAN's": 15.7, "moments_in_r²SCAN_μB": {"free TiO": 2, "the slab that is left": 0.75}, "note": "The slab that is left has 0.4 μB in PBEsol and 0.5 μB in RPBE."}, "trials_in_r²SCAN": [{"kick_eV": 13.17, "outcome": "the Ti turned back", "after_fs": 179, "steps_calculated": 76, "highest_rise_of_the_group's_centre_Å": 3.51, "drift_of_the_total_energy_%_of_the_kick": -1.1}, {"kick_eV": 13.89, "outcome": "TiO leaves", "after_fs": 175, "steps_calculated": 76, "highest_rise_of_the_group's_centre_Å": 4.55, "drift_of_the_total_energy_%_of_the_kick": -0.8}, {"kick_eV": 15.78, "outcome": "TiO leaves", "after_fs": 121, "steps_calculated": 60, "highest_rise_of_the_group's_centre_Å": 4.93, "kinetic_energy_along_the_normal_eV": 2.58, "binding_that_remains_eV": 0.16, "spare_eV": 2.53, "gained_by_changes_of_spin_state_eV": 0.05, "drift_of_the_total_energy_%_of_the_kick": -0.7}, {"kick_eV": 18.9, "outcome": "TiO leaves", "after_fs": 92, "steps_calculated": 59, "highest_rise_of_the_group's_centre_Å": 4.93, "kinetic_energy_along_the_normal_eV": 6.15, "binding_that_remains_eV": 0.2, "spare_eV": 6.05, "gained_by_changes_of_spin_state_eV": 0.02, "drift_of_the_total_energy_%_of_the_kick": -0.6}], "tests_of_the_method": {"The frozen removal energy in r²SCAN on a shifted 4×4 mesh": {"eV": 13.39, "difference_eV": 0.1, "difference_%": 0.8}}, "structure": {"about": "In Å, with atoms counted from 0.", "cell": [[8.449, 0.0, 0.0], [0.0, 8.449, 0.0], [0.0, 0.0, 22.6]], "symbols": ["Ti", "Ti", "Ti", "Ti", "Ti", "Ti", "Ti", "Ti", "N", "N", "N", "N", "N", "N", "N", "N", "Ti", "Ti", "Ti", "Ti", "Ti", "Ti", "Ti", "Ti", "N", "N", "N", "N", "N", "N", "N", "N", "Ti", "Ti", "Ti", "Ti", "Ti", "Ti", "Ti", "Ti", "N", "N", "N", "N", "N", "N", "N", "Ti", "Ti", "Ti", "Ti", "Ti", "Ti", "Ti", "Ti", "N", "O", "N", "O", "O", "O", "N", "O", "O", "O", "O", "O", "O", "O", "O"], "positions": [[2.112, 4.224, 2.0], [4.224, 6.336, 2.0], [2.112, 0.0, 2.0], [4.224, 2.112, 2.0], [6.336, 4.224, 2.0], [0.0, 6.336, 2.0], [6.336, 0.0, 2.0], [0.0, 2.112, 2.0], [4.224, 4.224, 2.0], [6.336, 6.336, 2.0], [4.224, 0.0, 2.0], [6.336, 2.112, 2.0], [0.0, 4.224, 2.0], [2.112, 6.336, 2.0], [0.0, 0.0, 2.0], [2.112, 2.112, 2.0], [4.224, 4.224, 4.112], [6.336, 6.336, 4.112], [4.224, 0.0, 4.112], [6.336, 2.112, 4.112], [0.0, 4.224, 4.112], [2.112, 6.336, 4.112], [0.0, 0.0, 4.112], [2.112, 2.112, 4.112], [6.336, 4.224, 4.112], [0.0, 6.336, 4.112], [6.336, 0.0, 4.112], [0.0, 2.112, 4.112], [2.112, 4.224, 4.112], [4.224, 6.336, 4.112], [2.112, 0.0, 4.112], [4.224, 2.112, 4.112], [6.325, 4.227, 6.344], [0.002, 6.232, 6.228], [6.232, 0.002, 6.228], [0.046, 2.217, 6.233], [2.122, 4.183, 6.276], [4.227, 6.325, 6.344], [2.217, 0.046, 6.233], [4.183, 2.122, 6.276], [2.11, 6.336, 6.251], [0.012, 0.012, 6.237], [2.114, 2.114, 6.222], [4.218, 4.218, 6.202], [6.346, 6.346, 6.258], [4.228, 0.005, 6.192], [6.336, 2.11, 6.251], [-1.736, 4.207, 10.214], [2.25, 6.357, 8.332], [0.037, 0.037, 8.14], [1.742, 4.174, 10.08], [4.206, 6.713, 10.214], [6.268, 6.268, 8.354], [4.174, 1.742, 10.08], [6.357, 2.25, 8.332], [4.247, 6.458, 8.338], [2.862, 2.862, 10.693], [0.005, 4.228, 6.192], [4.346, 1.946, 8.274], [-0.174, 1.929, 8.287], [6.505, 8.399, 8.281], [-1.99, 4.247, 8.338], [-0.05, 6.505, 8.281], [1.929, 8.275, 8.287], [-2.543, 5.906, 10.483], [0.027, 4.123, 10.694], [2.498, 5.861, 10.397], [4.122, 0.027, 10.694], [1.946, 4.346, 8.274], [5.861, 2.498, 10.397]], "held_atoms": [0, 1, 2, 3, 4, 5, 6, 7, 8, 9, 10, 11, 12, 13, 14, 15, 16, 17, 18, 19, 20, 21, 22, 23, 24, 25, 26, 27, 28, 29, 30, 31], "kicked_atoms": [50, 65], "direction_of_the_kick": [0, 0, 1], "moves_of_over_0.2_Å_by_the_end_of_the_trial_at_13.89_eV": {"Ti 32": [-0.04, -0.08, 0.28], "Ti 36": [-0.04, 0.05, 0.29], "Ti 39": [-0.08, -0.01, 0.56], "Ti 47": [-0.42, 0.12, 0.23], "Ti 48": [-0.02, 0.01, 0.42], "Ti 50": [-0.35, -0.3, 5.0], "Ti 51": [0.03, 0.43, 0.2], "Ti 53": [0.25, 0.34, 0.72], "Ti 54": [0.17, -0.06, 0.23], "O 56": [0.98, 0.23, 1.23], "O 58": [-0.02, -0.04, 0.39], "N 61": [-0.01, 0.0, 0.21], "O 62": [-0.08, -0.01, 0.19], "O 64": [0.04, 0.32, 0.08], "O 65": [0.7, 0.6, 3.2], "O 66": [0.04, 0.54, 0.11], "O 67": [0.27, 0.28, 0.63], "O 69": [0.34, -0.07, 0.19]}}, "run_times": ["r²SCAN relaxation in VASP (70 atoms): 1,558 s on 32 vCPUs (Intel Xeon).", "single point in VASP (r²SCAN), 7 runs (68 to 70 atoms): 156 to 2,297 s each on 32 vCPUs (AMD EPYC, Intel Xeon).", "single points of a free atom or molecule in VASP, in several spin states (r²SCAN), 4 runs (2 atoms): 184 to 360 s each on 16 vCPUs (AMD EPYC, Intel Xeon).", "a leg of a r²SCAN trajectory in VASP, 13 runs (70 atoms): 1,030 to 6,127 s each on 32 vCPUs (AMD EPYC, Intel Xeon).", "single points in VASP (r²SCAN, r²SCAN+rVV10, PBEsol, RPBE), 2 runs (68 to 70 atoms): 621 to 924 s each on 32 vCPUs (AMD EPYC, Intel Xeon).", "single points of a free atom or molecule in VASP, in several spin states (r²SCAN, r²SCAN+rVV10, PBEsol, RPBE) (2 atoms): 411 s on 16 vCPUs (AMD EPYC).", "r²SCAN single point in VASP, with Bader's charges by critic2 (70 atoms): 237 s on 32 vCPUs (AMD EPYC)."]}